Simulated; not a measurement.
{"formula": "Ba3Pd3In", "space_group": "Cmcm", "property": "surface energy and work function", "of": {"face": "(1 0 0)", "termination": "Ba3Pd3In, with Ba3Pd3In at 2.30 Å beneath it as cut"}, "method": {"name": "r²SCAN on a slab", "program": "dft", "known_error": "In our r²SCAN tests, work functions were 0.2 eV too low on average and up to 0.7 (37 faces of 16 crystals), and five elements' mean surface energies within 21% of measurement; compounds' are untested."}, "notes": ["The surface stress is rough: in our test on one face of a metal, it went from 0.8 to 1.9 N/m with the mesh and the thickness.", "The cut breaks 15.7 Ba–Pd (3.19 to 3.48 Å), 6.7 Ba–Ba (4.02 to 4.11 Å), 4.5 Ba–In (3.80 Å) and 4.5 Pd–In (2.76 Å) bonds per nm², for the two new faces together.", "The slab is bare and stoichiometric. A learned potential (PET-OMat) chose its cut and starting positions, from which r²SCAN relaxed it. A reconstruction may have been missed, and no other thickness was tried."], "values": {"surface_energy_J_per_m2": 0.67, "work_function_eV": 2.51, "tensile_surface_stress_averaged_over_directions_N_per_m": 0.8, "outer_atoms_move_out_from_slab_middle_A": {"In": -0.2, "Ba": {"least": 0.12, "greatest": 0.24}, "Pd": -0.28}}, "structure": {"cell": {"a": 4.603, "b": 11.81, "c": 15.117}, "sites": [["Ba", "4c", 0, 0.0056, 0.25], ["Ba", "8f", 0, 0.2833, 0.106], ["Pd", "4c", 0, 0.6923, 0.25], ["Pd", "8f", 0, 0.4307, 0.585], ["In", "4a", 0, 0, 0]], "relaxed_in": "r²SCAN", "starting_structure": "a calculated one from the Alexandria database", "slab": {"atoms": 70, "thickness_A": 11.5, "surface_cell": {"a": 11.81, "b": 15.12, "gamma": 90.0}}}, "ground_state": {"method": "r²SCAN", "program": "dft", "energy_above_hull_meV_per_atom": 36, "magnetic_order": "none"}, "run_times": {"this_property": ["The learned potential PET-OMat, first guess at the structure, which DFT may not use (14 atoms): 9 s on 4 vCPUs (AMD EPYC).", "The learned potential PET-OMat, screening and relaxations of candidate slabs, 3 runs (at most 112 atoms): from 55 s (1 face) to 7.5 min (14 faces) on 16 vCPUs (AMD EPYC), summing to 9.4 min.", "r²SCAN relaxation in a fixed cell, 4 runs (cell with vacuum): from 22 s (14 atoms, 64 k-points, 4 steps) to 2.9 min (70 atoms, 12 k-points, 6 steps) on 16 vCPUs, summing to 5.8 min.", "r²SCAN single point, 8 runs: from 30 s (14 atoms, 144 k-points, cell with vacuum) to 1.7 min (14 atoms, 580 k-points) on 16 vCPUs, summing to 6.9 min.", "Together these used 5.9 vCPU-hours.", "These runs were for 4 cuts of its faces together."]}}